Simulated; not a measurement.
{"formula": "Cd4Te3Se", "space_group": "Pmm2", "property": "Raman spectrum", "method": {"name": "harmonic modes at Γ, from force constants by displacements in r²SCAN+rVV10, and Born charges and Raman tensors by perturbation theory in r²SCAN, with Placzek's formula for a powder's areas at 532 nm and 300 K, off resonance", "program": "The DFT code, with our own scripts for the modes, their symmetries and their areas", "known_error": "In our tests on 40 insulators, half of 110 measured Raman lines were met within 1.4%, and nine in ten within 7%; the line of largest area was the one that is measured strongest in 8 of 10 crystals (whose spectra we took from memory), and no efficiency was set against a measured one."}, "notes": ["Strongest means of largest area. Widths aren't calculated, and a narrow line may stand taller.", "Only a few kinds of bond are examined in naming a mode's motion, so it may also stretch others.", "Stability away from Γ wasn't calculated.", "The values leave out spin–orbit coupling.", "The remaining notes are on the crystal's structure and ground state.", "Without spin–orbit coupling, a narrow gap in r²SCAN+rVV10 of a compound of Sb, Te, Hg or Tl can be too wide as well as too narrow.", "With spin–orbit coupling a gap in r²SCAN+rVV10 is usually too narrow, so it needn't be nearer the real one than the gap without."], "caution": "Some of these results are doubtful; see the notes after them.", "values": {"lines_allowed_by_symmetry": 21, "strongest_line_cm-1": 96, "strongest_line_percent_of_area": 20, "strongest_line_efficiency_1e-9_per_cm_per_sr": 140, "total_efficiency_1e-9_per_cm_per_sr": 690, "lines": [{"frequency_cm-1": 31, "symmetry": "B1", "area_percent_of_strongest": null, "kinetic_energy_and_motion": "Cd 58%, Te 41%"}, {"frequency_cm-1": 32, "symmetry": "A2", "area_percent_of_strongest": null, "kinetic_energy_and_motion": "Cd 54%, Te 46%"}, {"frequency_cm-1": 34, "symmetry": "B2", "area_percent_of_strongest": null, "kinetic_energy_and_motion": "Cd 63%, Te 32%"}, {"frequency_cm-1": 36, "symmetry": "B1", "area_percent_of_strongest": null, "kinetic_energy_and_motion": "Cd 68%, Se 22%"}, {"frequency_cm-1": 48, "symmetry": "A1", "area_percent_of_strongest": null, "kinetic_energy_and_motion": "Cd 66%, Te 26%"}, {"frequency_cm-1": 51, "symmetry": "B2", "area_percent_of_strongest": 48, "kinetic_energy_and_motion": "Cd 65%, Te 31%"}, {"frequency_cm-1": 96, "symmetry": "A1", "area_percent_of_strongest": 100, "kinetic_energy_and_motion": "Cd 57%, Te 37%"}, {"frequency_cm-1": 97, "symmetry": "B2", "area_percent_of_strongest": 3, "kinetic_energy_and_motion": "Cd 64%, Te 25%"}, {"frequency_cm-1": 130, "symmetry": "A1", "area_percent_of_strongest": 73, "kinetic_energy_and_motion": "Cd 88%"}, {"frequency_cm-1": 136, "symmetry": "A1", "area_percent_of_strongest": 31, "kinetic_energy_and_motion": "Te 73%, Cd 22%"}, {"frequency_cm-1": 142, "symmetry": "A1", "area_percent_of_strongest": 29, "kinetic_energy_and_motion": "Cd 50%, Te 50%; stretches Cd–Te"}, {"frequency_cm-1": 143, "symmetry": "B1", "area_percent_of_strongest": 23, "kinetic_energy_and_motion": "Cd 51%, Te 48%; stretches Cd–Te"}, {"frequency_cm-1": 143, "symmetry": "B2", "area_percent_of_strongest": 14, "kinetic_energy_and_motion": "Te 51%, Cd 46%; stretches Cd–Te"}, {"frequency_cm-1": 144, "symmetry": "B2", "area_percent_of_strongest": 5, "kinetic_energy_and_motion": "Te 55%, Cd 45%; stretches Cd–Te"}, {"frequency_cm-1": 146, "symmetry": "A2", "area_percent_of_strongest": 3, "kinetic_energy_and_motion": "Te 54%, Cd 46%; stretches Cd–Te"}, {"frequency_cm-1": 148, "symmetry": "B1", "area_percent_of_strongest": 9, "kinetic_energy_and_motion": "Te 55%, Cd 43%; stretches Cd–Te"}, {"frequency_cm-1": 153, "symmetry": "B2", "area_percent_of_strongest": 12, "kinetic_energy_and_motion": "Te 60%, Cd 40%; stretches Cd–Te"}, {"frequency_cm-1": 155, "symmetry": "A1", "area_percent_of_strongest": 72, "kinetic_energy_and_motion": "Te 51%, Cd 41%; stretches Cd–Te"}, {"frequency_cm-1": 167, "symmetry": "B1", "area_percent_of_strongest": 27, "kinetic_energy_and_motion": "Se 66%, Cd 31%; stretches Cd–Se"}, {"frequency_cm-1": 169, "symmetry": "A1", "area_percent_of_strongest": 30, "kinetic_energy_and_motion": "Se 64%, Cd 27%; stretches Cd–Se"}, {"frequency_cm-1": 178, "symmetry": "B2", "area_percent_of_strongest": 28, "kinetic_energy_and_motion": "Se 68%, Cd 28%; stretches Cd–Se"}], "optical_modes_by_where_symmetry_allows_them": {"Raman": "2A2", "Raman and infrared": "7A1 + 5B1 + 7B2"}, "mean_electronic_permittivity": 7.32}, "structure": {"cell": {"a": 4.538, "b": 9.084, "c": 6.394}, "sites": [["Cd", "1a", 0, 0, 0], ["Cd", "1b", 0, 0.5, 0.0353], ["Cd", "2h", 0.5, 0.2618, 0.5], ["Te", "1c", 0.5, 0, 0.2603], ["Te", "2g", 0, 0.2581, 0.7595], ["Se", "1d", 0.5, 0.5, 0.2581]], "relaxed_in": "r²SCAN+rVV10", "starting_structure": "a calculated one from the Materials Project"}, "ground_state": {"method": "r²SCAN+rVV10", "program": "dft", "energy_above_hull_meV_per_atom": 8, "magnetic_order": "none"}, "notes_on_the_results": {"notes": ["Its lines under 50 cm⁻¹ aren't counted among the strongest, in the shares or in the efficiencies. They lie close to the laser's own line, and their areas go nearly as the inverse square of an unsure frequency. As calculated, and in percent of the strongest line above 50 cm⁻¹, those areas are 6 at 31, 15 at 32, 5 at 34, 13 at 36 and 44 at 48 cm⁻¹.", "The line at 130 cm⁻¹ is 73% as strong as the strongest, so the calculation's error could make them change places.", "In the vibration at 96 cm⁻¹, with the largest move of an atom taken as 0.1 Å, the first-order changes of length include +0.05 to +0.06 Å for Cd–Se (2.66 to 2.68 Å long) and −0.07 to +0.03 Å for Cd–Te (2.80 to 2.83 Å long, and changing most at 2.81).", "With a least direct gap of only 0.98 eV in r²SCAN+rVV10, the Raman strengths are rough, and in our test a gap of 1.2 eV gave ZnO the wrong strongest line. They grow fast as a gap narrows, so any error in the gap shows in them, and a laser of 2.33 eV that is near the real gap, or above it, gives other strengths, by resonance.", "Polar modes are given at their transverse frequencies, with only the Raman area that is scattered within about 15 cm⁻¹ of those. Their longitudinal and oblique waves scatter at other frequencies, up to 188 cm⁻¹, and are left out of the lines, the total and the shares."]}, "run_times": {"this_property": ["r²SCAN+rVV10 finite-difference Γ-point phonons with their ground state (8 atoms, 96 k-points): 6.7 min on 4 vCPUs (Intel Xeon 6975P-C).", "r²SCAN DFPT permittivity and Born charges with their ground state (8 atoms, 96 k-points, 576-point k-mesh for the density and further k-points of its own for the field's response): 66 s on 16 vCPUs (AMD EPYC).", "r²SCAN DFPT Raman tensors and χ⁽²⁾ with their ground state (8 atoms, 60 k-points, 980-point k-mesh for the density and further k-points of its own for the field's response): 16 min on 16 vCPUs (AMD EPYC).", "Together these used 5.1 vCPU-hours."]}}